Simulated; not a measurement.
{"formula": "HgNpO2(TeO3)2", "space_group": "C2/m", "property": "band gap", "method": {"name": "HSE06, without phonons or spin–orbit coupling", "program": "dft", "known_error": "We have no test on such magnets, and in our tests on four magnetic dioxides of actinides HSE06 missed the measured gap by 0.3 eV on average."}, "notes": ["Whether the gap is direct is judged in the zone of the magnetic cell, which is twice as large as the crystal's primitive cell and folds its bands.", "Spin–orbit coupling, which is left out, splits a partly filled f shell, and may change this gap markedly.", "The remaining notes are on the crystal's structure and ground state.", "A partly filled 5f shell has several states in r²SCAN, and a calculation can end in one that is up to 0.1 eV per atom above the lowest, with another gap and another ranking of the magnetic orders.", "The ground state's moments on neptunium are the spins alone, without the orbital moments that spin–orbit coupling brings. The real moments on neptunium, and their order, may be quite different, or they may vanish.", "r²SCAN puts the filled 5f levels of neptunium too high and the empty ones too low, so the real gap may be much wider than r²SCAN's, as it was by 1.5 to 2 eV in our tests of three dioxides.", "r²SCAN+rVV10 can choose the wrong magnetic order, or give one to a crystal that really has none."], "caution": "The crystal's structure or ground state is in some doubt; see the notes after the results.", "structure": {"cell": {"a": 12.505, "b": 5.887, "c": 5.469, "beta": 112.15}, "sites": [["Hg", "2a", 0, 0, 0], ["Np", "2d", 0, 0.5, 0.5], ["Te", "4i", 0.216, 0, 0.7071], ["O", "4i", 0.1624, 0, 0.9879], ["O", "4i", 0.4356, 0, 0.1489], ["O", "8j", 0.1234, 0.2285, 0.4867]], "relaxed_in": "r²SCAN+rVV10", "starting_structure": "a calculated one from the Alexandria database"}, "values": {"band_gap_eV": 3.51, "gap_type": "indirect", "least_direct_gap_eV": 3.64, "band_gap_with_spin_orbit_eV": null, "sizes_of_the_largest_moments_within_atomic_spheres_μB": {"Np": 0.81}}, "ground_state": {"method": "r²SCAN+rVV10", "program": "dft", "energy_above_hull_meV_per_atom": 8, "band_gap_eV": 1.5, "band_gap_with_spin_orbit_eV": 1.13, "magnetic_order": "antiferromagnetic", "kind_of_order_is_decided_in_this_method": false}, "notes_on_the_results": {"notes": ["HSE06 with spin–orbit coupling isn't set up here for magnets. The change that the coupling makes in r²SCAN+rVV10 would leave a gap of 3.14 eV, but what it does to this partly filled shell there needn't hold in HSE06.", "The remaining notes are on the crystal's structure and ground state.", "The magnetic order is undecided, since the lowest states are too close to rank with confidence."]}, "run_times": {"this_property": ["HSE06 single point with band energies, 2 runs (24 atoms, 24 k-points, bands at 3 k-points, spin-polarised): 7.0 to 13 min each on 16 vCPUs (Intel Xeon).", "PBEsol+U single point, 2 runs (24 atoms, 15 k-points, spin-polarised): 41 to 47 s each on 4 vCPUs (Intel Xeon).", "PBEsol+U search for the lowest filling of the orbitals (24 atoms, 15 k-points, spin-polarised, light settings): 1.8 min on 4 vCPUs (Intel Xeon).", "Together these used 5.4 vCPU-hours."]}}